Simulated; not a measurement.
{"material": "amorphous SiO₂/largely crystalline HfO₂ with an oxide layer of 50% Mo and 50% Y", "family": "dipole layers between amorphous silica and largely crystalline hafnia", "design": {"dopant": "Y", "codopant": "Mo", "share": 50}, "added_cations_1e14_per_cm2": {"Mo": 3.63, "Y": 3.63}, "method": "Learned potentials made this structure. NEP89 quenched the two films, and PET-MAD relaxed them, and then, with every mass set to 25 u, melted the middle of the stack at 5000 K, held it at 3200 K for 4.5 ps, cooled it to 1400 K in 9 ps and then to 100 K, and relaxed it. r²SCAN at 500 eV (PAW, Γ point, dipole correction) then relaxed it for up to 12 steps, towards 0.12 eV/Å. Atoms tagged 0 stayed where the potentials put them, and those tagged 2 moved as one body. The undoped stacks' and crystalline oxides' values were calculated beforehand in the DFT code, with the same PAW files. A threshold shift is the vacuum step of a blank, which is the same stack with a layer of HfO₂, less this stack's.", "check_against_measurements": "This method missed its check: for six elements, differences between mean shifts were 0.32 V off, where 0.25 was allowed and predicting no change gives 0.44. That supports a large change's direction, and not its size. The other quantities are unchecked. No measured shift was compared for Mo. Measured with Y alone, in other stacks: −0.14 V for 0.1 nm of its oxide, and −0.22 V for 0.7 nm (Zheng et al., IEEE Transactions on Electron Devices, 2022).", "limits": "There is no silicon channel, gate metal or fixed charge, and the layer was put at the interface by hand. The potentials have no explicit long-range electrostatics. PET-MAD's energies favour large dipoles more than r²SCAN's do, so it probably exaggerates differences between layers. The slab's free faces can set its gap. The melt's height is fixed by an assumed volume for each oxide, which the added thickness mostly repeats.", "note": "This is one small glass. Its step scatters from glass to glass by 0.6 to 1.2 V, depending on the layer, so only the mean of many is a prediction. A state's shares are as the DFT code divides it among the atoms, and another division would give other shares.", "zero_of_the_shifts": "The blank only adds HfO₂ to HfO₂, which should shift nothing, yet its vacuum step lies 0.26 ± 0.05 V from that of the stack with no layer, for an unknown cause. So the zero of these shifts is unsure by about that much, and those from the blank were mostly more negative than the measured ones. This layer's mean shift is negative from the blank and positive from the stack with no layer, so the calculation doesn't show which way it moves a threshold.", "threshold_shift_of_all_cells_V": {"mean": -0.226, "standard_error": 0.074, "cells": 128, "mean_from_the_stack_with_no_layer": 0.039}, "r2SCAN": {"vacuum_step_hafnia_less_silica_eV": -2.4, "slab_gap_eV": 0.273, "highest_filled_state_shares": {"O": 0.93, "Si": 0.07, "Hf": 0.0, "Mo": 0.0, "Y": 0.0}, "lowest_empty_state_shares": {"O": 0.37, "Si": 0.0, "Hf": 0.04, "Mo": 0.59, "Y": 0.0}, "threshold_shift_V": 1.031, "largest_force_left_eV_per_angstrom": 0.09, "dopants": {"Mo": {"effective_coordination_number": 4.62, "oxygen_bond_angstrom": 1.837, "share_of_its_oxygens_on_Si": 0.0, "share_of_its_oxygens_on_Hf": 0.61}, "Y": {"effective_coordination_number": 4.6, "oxygen_bond_angstrom": 2.198, "share_of_its_oxygens_on_Si": 0.32, "share_of_its_oxygens_on_Hf": 0.47}}, "Si_O_Si_bridges": 44, "oxygens_on_one_Si": 7, "O_O_bonds": 0}, "structure_from_the_learned_potentials": {"cell_angstrom": [10.5, 10.5, 30.0], "elements": "O O Si O O O O Si Si O O Si O O O Si O O Si Si Si O O Si O O O Si O O Si Si O O O O O Si Si O O O Si Si O O Si O O Si O O O O O O O O O Si O Si Si O O O O Si Si O O Si Hf O O O Hf Hf O O O Hf O Hf O Hf Hf O O Hf Hf O O O O Hf O O O O Hf Hf O Hf Hf O O O O O O O O O Hf Hf Hf Hf O O O O O Hf O O Hf O O O O Hf O O O Hf Hf O O O Hf O O O O Mo O O O O O O Y Y O O O Mo O Mo Mo Y O O O O O O O Y", "tags": "10001011101011000110110111110011001110110101000100010101111001010000100011221212111121222222212221121212211211221112122212211111111212221122122111111111111111111111111111", "positions_angstrom": [[9.735, 1.555, 11.678], [0.514, 7.755, 7.999], [7.578, 5.099, 6.038], [5.448, 2.96, 7.392], [9.899, 9.367, 11.202], [6.96, 9.418, 5.82], [1.519, 7.803, 11.731], [9.458, 2.833, 12.797], [3.296, 0.159, 9.532], [1.35, 4.02, 5.453], [3.513, 3.013, 12.138], [0.034, 3.964, 6.438], [2.422, 0.417, 10.845], [7.412, 8.293, 14.15], [3.249, 5.728, 5.684], [6.077, 6.374, 8.291], [7.47, 6.648, 5.464], [9.94, 5.927, 9.79], [8.954, 0.126, 11.592], [3.808, 7.034, 6.448], [4.843, 3.205, 11.278], [8.252, 2.605, 13.798], [5.039, 7.69, 5.619], [8.764, 9.295, 14.231], [1.218, 5.241, 11.639], [7.602, 0.21, 10.533], [7.635, 2.683, 9.34], [5.384, 6.008, 11.336], [6.71, 7.757, 7.724], [0.316, 5.029, 7.629], [7.854, 1.204, 9.024], [5.87, 0.185, 11.05], [4.504, 6.445, 7.822], [2.979, 3.756, 7.524], [0.378, 2.775, 13.595], [4.774, 10.049, 10.048], [9.345, 4.148, 11.848], [4.164, 3.02, 8.349], [10.106, 5.461, 11.341], [10.235, 8.711, 13.702], [4.05, 3.232, 5.201], [1.993, 6.324, 9.442], [5.555, 2.891, 5.785], [10.476, 8.155, 12.17], [9.461, 0.794, 8.632], [3.743, 1.508, 8.757], [9.966, 0.881, 7.102], [5.989, 9.718, 12.315], [0.534, 10.145, 6.79], [2.902, 4.169, 5.933], [2.411, 9.718, 8.529], [6.06, 6.264, 9.888], [6.595, 4.036, 5.273], [5.68, 4.49, 11.831], [0.008, 2.388, 6.825], [0.637, 0.351, 19.071], [6.094, 7.058, 12.325], [3.765, 6.321, 11.379], [4.646, 8.429, 14.106], [0.559, 6.25, 8.64], [9.084, 4.483, 5.872], [5.972, 8.371, 13.243], [1.488, 8.949, 7.443], [4.476, 3.716, 9.764], [8.576, 0.774, 6.292], [6.12, 1.372, 5.61], [6.996, 5.216, 7.573], [7.029, 0.372, 6.546], [2.203, 6.42, 11.055], [2.605, 8.134, 6.557], [6.599, 0.377, 8.171], [6.583, 7.89, 6.1], [1.726, 2.112, 19.419], [2.994, 9.059, 20.969], [6.513, 5.601, 24.791], [1.594, 0.353, 22.985], [4.432, 3.879, 20.656], [2.705, 9.1, 23.267], [8.435, 7.29, 19.194], [9.371, 3.852, 22.787], [1.586, 5.573, 17.561], [9.65, 7.444, 20.719], [8.28, 3.888, 19.284], [9.604, 3.797, 20.733], [4.071, 2.103, 24.756], [1.768, 9.19, 19.351], [0.119, 0.35, 24.372], [4.124, 0.354, 22.791], [9.32, 2.103, 24.747], [2.708, 2.103, 23.276], [7.955, 5.6, 23.263], [9.318, 5.606, 24.743], [6.515, 9.096, 24.792], [5.576, 2.178, 20.768], [1.262, 2.101, 24.799], [5.37, 0.348, 24.376], [4.122, 3.85, 22.792], [2.134, 3.873, 15.268], [4.4, 10.368, 16.096], [6.84, 3.849, 22.984], [4.5, 7.381, 20.631], [5.368, 7.348, 24.37], [8.304, 9.137, 21.084], [5.369, 3.849, 24.377], [7.957, 2.1, 23.269], [2.98, 3.936, 19.24], [5.511, 5.573, 20.991], [1.591, 3.851, 22.986], [0.8, 7.239, 19.351], [8.255, 2.102, 21.12], [9.369, 7.35, 22.78], [6.841, 0.35, 22.982], [8.319, 5.621, 21.18], [5.666, 0.664, 18.753], [7.098, 2.197, 19.269], [0.116, 3.851, 24.375], [4.259, 1.231, 17.338], [2.705, 5.603, 23.27], [1.261, 5.604, 24.793], [9.373, 0.355, 22.784], [5.506, 9.211, 20.701], [4.119, 7.348, 22.786], [6.514, 2.097, 24.796], [4.484, 0.417, 20.657], [5.709, 4.016, 18.906], [0.298, 9.144, 20.809], [9.599, 0.347, 20.616], [4.376, 5.848, 16.945], [0.594, 3.953, 19.202], [9.144, 6.836, 15.672], [5.824, 7.245, 19.153], [0.116, 7.35, 24.367], [8.32, 0.547, 19.042], [1.588, 7.351, 22.975], [4.071, 9.099, 24.742], [7.955, 9.1, 23.262], [5.825, 4.252, 16.771], [5.624, 1.747, 11.335], [6.839, 7.35, 22.974], [1.263, 9.098, 24.792], [7.084, 5.688, 19.529], [9.32, 9.102, 24.737], [4.069, 5.604, 24.747], [3.156, 0.444, 19.085], [9.607, 6.791, 12.14], [2.835, 6.712, 16.99], [7.387, 5.566, 17.475], [2.87, 5.54, 21.141], [4.558, 2.864, 16.297], [2.49, 8.574, 17.38], [8.88, 10.097, 15.59], [7.071, 2.585, 17.149], [7.056, 9.092, 19.022], [1.898, 1.784, 12.326], [6.443, 5.509, 15.194], [3.174, 6.823, 19.13], [2.066, 0.937, 14.497], [7.492, 6.772, 16.052], [0.274, 2.091, 20.844], [1.427, 2.386, 15.566], [1.664, 5.516, 19.641], [8.388, 1.677, 15.698], [2.195, 1.874, 17.218], [6.925, 8.243, 16.85], [0.344, 5.562, 20.98], [10.293, 2.55, 16.239], [2.481, 7.054, 15.324], [8.373, 10.377, 13.063], [2.987, 2.089, 21.08], [2.988, 9.293, 15.04]]}, "structure_after_r2SCAN": {"cell_angstrom": [10.5, 10.5, 30.0], "elements": "O O Si O O O O Si Si O O Si O O O Si O O Si Si Si O O Si O O O Si O O Si Si O O O O O Si Si O O O Si Si O O Si O O Si O O O O O O O O O Si O Si Si O O O O Si Si O O Si Hf O O O Hf Hf O O O Hf O Hf O Hf Hf O O Hf Hf O O O O Hf O O O O Hf Hf O Hf Hf O O O O O O O O O Hf Hf Hf Hf O O O O O Hf O O Hf O O O O Hf O O O Hf Hf O O O Hf O O O O Mo O O O O O O Y Y O O O Mo O Mo Mo Y O O O O O O O Y", "tags": "10001011101011000110110111110011001110110101000100010101111001010000100011221212111121222222212221121212211211221112122212211111111212221122122111111111111111111111111111", "positions_angstrom": [[9.657, 1.605, 11.629], [0.514, 7.755, 7.999], [7.578, 5.099, 6.038], [5.448, 2.96, 7.392], [9.875, 9.407, 11.21], [6.96, 9.418, 5.82], [1.48, 7.813, 11.737], [9.343, 2.888, 12.718], [3.279, 0.168, 9.533], [1.35, 4.02, 5.453], [3.482, 3.047, 12.118], [0.034, 3.964, 6.438], [2.395, 0.459, 10.837], [7.368, 8.342, 14.104], [3.249, 5.728, 5.684], [6.077, 6.374, 8.291], [7.47, 6.648, 5.464], [9.915, 5.967, 9.772], [8.913, 0.158, 11.579], [3.808, 7.034, 6.448], [4.825, 3.238, 11.277], [8.12, 2.662, 13.695], [5.039, 7.69, 5.619], [8.734, 9.327, 14.222], [1.15, 5.257, 11.644], [7.567, 0.215, 10.534], [7.632, 2.68, 9.362], [5.346, 6.032, 11.33], [6.71, 7.757, 7.724], [0.316, 5.029, 7.629], [7.851, 1.214, 9.012], [5.846, 0.225, 11.042], [4.504, 6.445, 7.822], [2.979, 3.756, 7.524], [0.256, 2.847, 13.529], [4.749, 10.062, 10.06], [9.247, 4.207, 11.785], [4.164, 3.02, 8.349], [10.045, 5.507, 11.32], [10.203, 8.746, 13.699], [4.05, 3.232, 5.201], [1.978, 6.31, 9.458], [5.555, 2.891, 5.785], [10.442, 8.185, 12.167], [9.461, 0.794, 8.632], [3.743, 1.508, 8.757], [9.966, 0.881, 7.102], [5.955, 9.798, 12.34], [0.534, 10.145, 6.79], [2.902, 4.169, 5.933], [2.411, 9.718, 8.529], [6.036, 6.268, 9.888], [6.595, 4.036, 5.273], [5.648, 4.524, 11.85], [0.008, 2.388, 6.825], [0.528, 0.52, 18.947], [6.042, 7.123, 12.286], [3.724, 6.324, 11.397], [4.615, 8.468, 14.106], [0.559, 6.25, 8.64], [9.084, 4.483, 5.872], [5.918, 8.424, 13.211], [1.488, 8.949, 7.443], [4.473, 3.73, 9.757], [8.576, 0.774, 6.292], [6.12, 1.372, 5.61], [6.996, 5.216, 7.573], [7.029, 0.372, 6.546], [2.164, 6.423, 11.07], [2.605, 8.134, 6.557], [6.599, 0.377, 8.171], [6.583, 7.89, 6.1], [1.624, 2.297, 19.296], [2.909, 9.235, 20.846], [6.452, 5.786, 24.662], [1.534, 0.538, 22.856], [4.346, 4.056, 20.515], [2.644, 9.285, 23.138], [8.332, 7.464, 19.074], [9.31, 4.036, 22.657], [1.507, 5.757, 17.475], [9.567, 7.617, 20.58], [8.176, 4.065, 19.167], [9.516, 3.978, 20.598], [4.01, 2.288, 24.626], [1.68, 9.361, 19.224], [0.058, 0.534, 24.243], [4.064, 0.538, 22.662], [9.259, 2.287, 24.617], [2.647, 2.287, 23.147], [7.894, 5.785, 23.134], [9.257, 5.79, 24.613], [6.454, 9.281, 24.662], [5.5, 2.352, 20.65], [1.201, 2.286, 24.67], [5.309, 0.532, 24.247], [4.061, 4.035, 22.663], [1.944, 3.993, 15.191], [4.319, 10.565, 15.927], [6.78, 4.033, 22.855], [4.402, 7.555, 20.506], [5.308, 7.532, 24.24], [8.225, 9.319, 20.953], [5.308, 4.034, 24.248], [7.896, 2.284, 23.14], [2.875, 4.114, 19.124], [5.428, 5.749, 20.879], [1.531, 4.036, 22.856], [0.692, 7.412, 19.216], [8.18, 2.278, 20.989], [9.308, 7.534, 22.651], [6.78, 0.534, 22.852], [8.244, 5.801, 21.052], [5.548, 0.848, 18.613], [6.997, 2.372, 19.129], [0.056, 4.035, 24.245], [4.104, 1.378, 17.209], [2.644, 5.787, 23.14], [1.2, 5.788, 24.664], [9.312, 0.539, 22.655], [5.418, 9.398, 20.574], [4.059, 7.533, 22.656], [6.453, 2.282, 24.666], [4.4, 0.599, 20.523], [5.606, 4.189, 18.792], [0.218, 9.321, 20.688], [9.507, 0.523, 20.477], [4.296, 6.023, 16.832], [0.496, 4.14, 19.084], [9.051, 7.015, 15.647], [5.721, 7.422, 19.043], [0.056, 7.535, 24.237], [8.211, 0.719, 18.915], [1.527, 7.536, 22.845], [4.011, 9.283, 24.612], [7.894, 9.284, 23.132], [5.722, 4.414, 16.632], [5.606, 1.784, 11.337], [6.778, 7.535, 22.845], [1.202, 9.282, 24.662], [6.982, 5.862, 19.414], [9.26, 9.286, 24.608], [4.009, 5.788, 24.618], [3.048, 0.605, 18.975], [9.554, 6.836, 12.126], [2.752, 6.884, 16.884], [7.245, 5.744, 17.374], [2.807, 5.735, 21.007], [4.433, 3.035, 16.231], [2.443, 8.761, 17.253], [8.802, 10.131, 15.582], [6.99, 2.763, 17.025], [6.952, 9.262, 18.892], [1.811, 1.894, 12.225], [6.378, 5.64, 15.071], [3.069, 7.023, 19.007], [1.948, 1.051, 14.395], [7.38, 6.934, 15.949], [0.188, 2.266, 20.717], [1.25, 2.49, 15.441], [1.571, 5.698, 19.524], [8.202, 1.704, 15.574], [2.057, 1.998, 17.101], [6.767, 8.387, 16.746], [0.272, 5.744, 20.875], [10.112, 2.572, 16.119], [2.362, 7.213, 15.222], [8.364, 10.435, 13.069], [2.914, 2.268, 20.947], [2.925, 9.423, 14.904]]}, "run_times": ["melt and quench of 2 cells with the learned potential PET-MAD, 64 runs (170 atoms): 2,051 to 5,493 s each on 4 vCPUs (AMD EPYC, Intel Xeon).", "r²SCAN relaxation, 128 runs (170 atoms): 131 to 1,350 s each on 16 vCPUs (AMD EPYC, Intel Xeon).", "HSE06 single point, 4 runs (170 atoms): 487 to 845 s each on 16 vCPUs (AMD EPYC, Intel Xeon)."]}